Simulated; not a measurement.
{"formula": "SrIn2Se4", "space_group": "Fddd", "property": "point defect", "of": {"defect": "interstitial Se"}, "method": {"name": "r²SCAN+rVV10 supercell at one k-point, searched from several starting structures in PBEsol, corrected for its size, and set against HSE06's band edges", "program": "VASP 6.6.1, with our DFT code for the band edges and the permittivity, and pydefect 0.10.1 for the correction", "known_error": "This sort of defect wasn't checked systematically, but donors' levels deeper than 0.1 eV were 0.4 eV from measured ones on average, and anion vacancies' 0.6 eV; formation energies were 0.5 eV off for Schottky and Frenkel pairs, nearly all in halides, and a like calculation of neutral oxygen vacancies was 0.8 eV off."}, "notes": ["Charges from +2 to −2 were calculated, in a supercell of 56 atoms whose images lie 12.9 Å apart. There, at one mean-value k-point, away from Γ, VASP relaxed 16 defect structures with PBEsol, and then, with r²SCAN+rVV10, the best at each charge that the defect held. A relaxation stops, often at its first step in the second functional, once it is predicted to gain under 4 meV more in the first or 8 meV in the second, and that gain is counted. One that runs out of steps may have up to 50 meV left. The size correction (after Kumagai and Oba) uses a static permittivity of 8.7 to 11.7 by axis.", "The remaining notes are on the crystal's structure and ground state.", "The gap in r²SCAN+rVV10 is typically 20 to 30% too narrow, by our tests."], "structure": {"origin_choice": 2, "cell": {"a": 13.551, "b": 21.907, "c": 21.977}, "sites": [["Sr", "8a", 0.125, 0.125, 0.125], ["Sr", "8b", 0.125, 0.125, 0.625], ["Sr", "16f", 0.125, 0.3722, 0.125], ["In", "32h", 0.0883, 0.0001, 0.9458], ["In", "32h", 0.1248, 0.2506, 0.4888], ["Se", "32h", 0.0014, 0.0901, 0.4999], ["Se", "32h", 0.0012, 0.3409, 0.2498], ["Se", "32h", 0.0094, 0.0014, 0.1577], ["Se", "32h", 0.0178, 0.2514, 0.5889]], "relaxed_in": "r²SCAN+rVV10", "starting_structure": "a calculated one from the Materials Project"}, "values": {"host_band_gap_eV": 2.55, "stable_charges": [2, 0, -2], "further_charges_may_be_stable": true, "transition_levels": [{"charges": "+2/0", "above_valence_band_eV": 0.7, "below_conduction_band_eV": 1.85}, {"charges": "0/-2", "above_valence_band_eV": 1.69, "below_conduction_band_eV": 0.86}], "formation_energy_with_fermi_level_at_valence_band_top_eV": {"+2": -0.5, "+1": 0.28, "0": 0.9, "-1": 2.76, "-2": 4.28}, "formation_energy_with_fermi_level_in_mid_gap_eV": 0.9, "growth_for_these_energies": {"favours_the_defect": "most", "chemical_potentials_from_elements_at_0_K_eV": {"Se": 0.0}, "in_equilibrium_with": ["elemental Se"]}, "opposite_growth": {"chemical_potentials_from_elements_at_0_K_eV": {"Se": -1.05}, "in_equilibrium_with": ["solid SrSe from the Materials Project", "solid InSe from the Materials Project"], "adds_to_formation_energy_eV": 1.05}, "capture_of_a_carrier": {"charge_before": -2, "captures": "hole", "zero_phonon_line_eV": 1.52, "relaxation_energy_eV": 0.63, "mean_phonon_energy_meV": 10, "huang_rhys_factor": 61.7, "classical_barrier_to_nonradiative_capture_eV": 0.32, "emission_peak_if_radiative_eV": 0.89, "emission_width_at_300_K_eV": 0.43}}, "ground_state": {"method": "r²SCAN+rVV10", "program": "our DFT code", "energy_above_hull_meV_per_atom": 0, "magnetic_order": "none"}, "notes_on_the_results": {"notes": ["Aligned by the mean electrostatic potential, HSE06's valence-band top lies 0.26 eV below r²SCAN+rVV10's, and its conduction-band bottom 0.16 eV above r²SCAN+rVV10's, whose gap is 2.13 eV with the supercell's settings. Unless it is said below, a deep level stays put while those edges move, so its depth changes by that edge's shift.", "The level (+2/0) takes more than one electron at once, but there the charge +1 lies 0.08 eV higher, so near that a negative U isn't shown. The level (0/−2) takes more than one electron at once (negative U), and there the charge −1 lies 0.17 eV higher.", "At a charge of −2, it has 3 In at 2.72 to 3.13 Å and 2 Sr at 3.10 to 3.19 Å. At a charge of 0, it has 1 Se at 2.35 Å and 1 In at 2.61 Å, and one Se atom has moved 1.0 Å away from it. At a charge of +2, it has 4 Se at 2.69 to 2.74 Å and 1 Sr at 3.10 Å, and one Sr atom has moved 1.4 Å away from it.", "At a charge of −2 the defect can capture a hole from the valence-band top, which frees 1.52 eV. The atoms then move, by 11.3 amu^½ Å in mass-weighted distance, and give 0.63 eV to phonons, so the emission peaks at 0.89 eV. Of that relaxation, 0.10 eV is the correction for the cell's size, mostly for the ions' polarisation beyond it. The motion and its forces are only those within the cell. By the forces that set off that motion, the phonons' mean energy is 10 meV, and so the Huang–Rhys factor is 62. That makes the band 0.19 eV wide at half its height in the cold, and 0.43 eV at 300 K. The two states' parabolas cross 0.32 eV up, which is the classical barrier to capture without light. Any error in HSE06's gap passes into these energies. This capture is at the level (−1/−2), 1.52 eV above the valence-band top and 1.03 eV below the conduction-band bottom. That isn't among the levels above, since the state at a charge of −1 misses being stable by 0.17 eV where it comes nearest. In that state, with one unpaired electron and 67% of the atoms' spin on one Se, it has 2 In at 2.88 to 3.02 Å, 2 Sr at 3.10 to 3.23 Å and 4 Se at 3.34 to 3.50 Å. Stiff modes rule the phonons' mean energy, so the Huang–Rhys factor is a lower bound. In our tests in GaN, this method's emission peaks were 0.15 to 0.9 eV too low.", "With the Fermi level less than 0.25 eV above the valence-band top, or less than 0.41 eV below the conduction-band bottom, its energy is below zero, so it would form until it had pushed the Fermi level back.", "Each charge's spin was chosen at a k-point that splits degenerate levels, and in PBEsol unless another came close there, so a higher one may be the true one. Only its likeliest places were calculated, so a lower one may have been missed. Only the nearest neighbours are listed, so longer bonds may be left out. HSE06 often makes so wide a gap too narrow, by a few tenths of an eV or, in the widest, by over 2 eV, so levels may lie further from one edge or both than is given, and one just inside the true gap may be missed. The edges' error also passes into the formation energies of charged states, and of those with a shallow or localised carrier."]}, "run_times": {"this_property": ["Our DFT code, r²SCAN single point, 2 runs (56 atoms): 53 s (2×2×2 k-mesh) and 74 s (3×3×3 k-mesh) on 4 vCPUs (Intel Xeon 6975P-C).", "Our DFT code, r²SCAN single point with band energies, 3 runs (56 atoms): from 82 s (3×3×3 k-mesh, bands at 4 k-points) to 6.0 min (2×2×2 k-mesh, bands at 12 k-points) on 4 vCPUs, summing to 11 min.", "Our DFT code, HSE06 single point with band energies (56 atoms, 4 k-points, bands at 2 k-points): 10 min on 32 vCPUs (AMD EPYC).", "Our DFT code, r²SCAN DFPT Γ-point phonons, permittivity and Born charges with their ground state (56 atoms, 16 k-points, further k-points of its own for the field's response): 14 min on 16 vCPUs (AMD EPYC).", "pydefect, finite-size charge corrections, 17 runs: 2 s each on 4 vCPUs (Intel Xeon), summing to 34 s.", "Its runs, timed or not, include those on the perfect crystal, and any on an element, but not those behind its hull of competing phases."]}}